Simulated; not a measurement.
{"formula": "Rb4AsCl", "space_group": "I4_1/amd", "property": "effective masses", "method": {"name": "r²SCAN+rVV10 without spin–orbit coupling or phonons, as the bare bands' conductivity masses, averaged over each edge's carriers at 300 K", "program": "The DFT code and BoltzTraP2 26.3.1"}, "notes": ["A carrier's mass is the harmonic mean over directions.", "The distance to the next band is the least at one k-point, among the states within 0.1 eV of the edge.", "Spin–orbit coupling splits a degenerate valence top, and can make the holes' density-of-states mass lighter.", "Coordinates of k are in the reciprocal axes of the conventional cell."], "caution": "Some of these results are doubtful; see the notes after them.", "values": {"electron_mass_mₑ": 0.21, "electron_masses_by_direction_mₑ": {"in the ab plane": 0.24, "along c": 0.18}, "electron_density_of_states_mass_mₑ": 0.2, "effective_density_of_conduction_states_at_300_K_per_cm3": 2.3e+18, "conduction_bottom_at": "Γ", "distance_to_the_next_conduction_band_eV": 1.1, "hole_mass_mₑ": 2.8, "hole_masses_by_direction_mₑ": {"in the ab plane": 4.9, "along c": 1.5}, "hole_density_of_states_mass_mₑ": 5.0, "effective_density_of_valence_states_at_300_K_per_cm3": 2.8e+20, "valence_top_at": "zone-boundary point k = (0, 0, 1)", "distance_to_the_next_valence_band_eV": 0.0}, "structure": {"origin_choice": 2, "cell": {"a": 7.951, "c": 16.263}, "sites": [["Rb", "16f", 0.2458, 0, 0], ["As", "4a", 0, 0.75, 0.125], ["Cl", "4b", 0, 0.25, 0.375]], "relaxed_in": "r²SCAN+rVV10", "starting_structure": "a calculated one from the Alexandria database"}, "ground_state": {"method": "r²SCAN+rVV10", "program": "dft", "energy_above_hull_meV_per_atom": 39, "magnetic_order": "none"}, "notes_on_the_results": {"notes": ["Two bands meet at the valence top, to within 5 meV.", "The gap of these bands, 0.24 eV, is well under HSE06's with spin–orbit coupling, 0.54, so a light band's mass is probably too light.", "The remaining notes are on the crystal's structure and ground state.", "The crystal's relaxation began in space group C2/c with 12 atoms in the primitive cell, and ended within 0.03 Å of the higher symmetry of space group I4_1/amd.", "In r²SCAN+rVV10, a gap as narrow as this crystal's is often half the real one, or less."], "on_the_method": {"known_error": "These bands' gap is far from HSE06's, which our tests don't cover, and a light band's mass can then be off by a factor of two or more."}}, "run_times": {"this_property": ["r²SCAN+rVV10 single point with band energies, 6 runs (12 atoms, 48 k-points): from 14 s (bands at 95 k-points) to 43 s (bands at 320 k-points) on 16 vCPUs (Intel Xeon), summing to 2.3 min.", "BoltzTraP2, band interpolation and Boltzmann transport (12 atoms, 6 bands, 630 irreducible k-points): 17 s on 4 vCPUs (AMD EPYC).", "Together these used 38 vCPU-minutes."]}}